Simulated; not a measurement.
{"formula": "RbKRuF6", "space_group": "P312", "property": "magnetic ground state among collinear orders", "method": {"name": "r²SCAN", "program": "dft", "known_error": "On insulators without a U in our tests, it told rightly whether a magnet has a net moment or is an antiferromagnet in 124 of 135, missed measured ordered moments by 0.4 μB on average, and gave an order to 9 of 22 that really have none. Its competing phases and elements may have used any of our builds. Put on one zero, their energies agreed within 0.13 meV per atom in nine of ten, but about one magnetic run in fifty ended in another state."}, "notes": ["The moments are spins alone, and a site's is that within a sphere whose radius is about 0.4 of its atom's shortest bond. That holds only a third to three quarters of a 4d or 5d ion's spin."], "caution": "Some of these results are doubtful; see the notes after them.", "values": {"magnetic_order": "ferromagnetic", "kind_of_order_is_decided_in_this_method": false, "net_moment_μB_per_formula_unit": 2.0, "magnetisation_T": 0.13, "site_moments_μB": {"Ru": 1.19, "F": [0.07, 0.04]}, "list_of_orders_from_another_structure_or_filling": [{"order": "spins opposed in all of the Ru–Ru pairs at 5.42 Å and none at 6.20 Å", "energy_meV_per_magnetic_atom": -0.2}, {"order": "spins opposed in all of the Ru–Ru pairs at 5.42 Å and all at 6.20 Å", "energy_meV_per_magnetic_atom": -0.2}, {"order": "spins opposed in none of the Ru–Ru pairs at 5.42 Å and half at 6.20 Å", "energy_meV_per_magnetic_atom": 0.0}, {"order": "parallel spins", "energy_meV_per_magnetic_atom": 0}]}, "structure": {"cell": {"a": 6.212, "c": 5.419}, "sites": [["Rb", "1a", 0, 0, 0], ["K", "1d", "1/3", "2/3", 0.5], ["Ru", "1f", "2/3", "1/3", 0.5], ["F", "6l", 0.4116, 0.0792, 0.7043]], "relaxed_in": "r²SCAN", "starting_structure": "a calculated one from the Alexandria database"}, "ground_state": {"method": "r²SCAN", "program": "dft", "energy_above_hull_meV_per_atom": 55}, "notes_on_the_results": {"notes": ["By their coarse meshes of k-points, the list's energies can be several meV off.", "The runs in the list of orders had another structure, spin state or filling of the orbitals than the ground state, so their energies don't measure the coupling of its spins.", "The lowest orders that were compared lie within 1 meV per magnetic atom of each other, so in this method the crystal would order only below about 10 K, if at all, unless other pairs of spins couple more strongly.", "The magnetic order is undecided, since the lowest states are too close to rank with confidence. One of them has opposed spins and no net moment, and the values are for another.", "No state is clearly lower than this one, of those found from 13 collinear starts. The list's distances and energies, per Ru, are from rougher runs with fewer k-points, on one structure close to the final one. With the two compared states relaxed and with the full k-points, the best other state lies 0.2 meV per Ru lower. That is so slight that parallel spins are shown by convention. The list leaves out further states, from 0.0 up.", "Parallel spins gain 169 meV per Ru on leaving the crystal's symmetry, under which the electrons share a degenerate level's orbitals equally. That comes from filling some of those orbitals rather than others, together with the distortion, and mostly from the filling if the atoms hardly move.", "A distortion to a lower symmetry strains the crystal by up to 0.6% and shifts atoms by up to 0.03 Å, which is averaged out in the structure that is given. Before that averaging, Ru has 6 F (4 at 1.92 and 2 at 1.95 Å).", "Without a U, the gap in r²SCAN of a compound with moments on an open d shell can be several times too narrow.", "The ground state leaves out spin–orbit coupling, which is strong on Ru, and can change or remove the moments, and with them the order and any gap."]}}